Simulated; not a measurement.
{"film": "amorphous In–Ga–Zn oxide (In:Ga:Zn = 5:1:6)", "defect": "one added H", "method": "Plane-wave PAW DFT in VASP 6.6.1, with the potentials In_d, Ga_d_GW, Zn, O and H, at 450 eV, in a periodic amorphous cell of about 72 metal atoms, made self-consistent at the one k-point (¼, ¼, ¼). Each run begins with a rough one in PBEsol, which in a charged cell gives a BRMIX warning, as it starts from neutral atoms. Every run is a single point at a structure that r²SCAN relaxed in our DFT code, in a cell that a learned potential had quenched. A defect's structure is a minimum from a search about one site. It needn't be the lowest there, nor its charge the stable one. The cell has one defect for about 100 O, and a uniform background cancels any charge. Its O are matched to the perfect film's by the least movement, which also names any vacant site, and a distance from the defect is from the nearest of that site and its H. r²SCAN and LAK are meta-GGAs, and HSE06 is a screened hybrid. A quadrupole coupling, as NMR sees it, is C_Q = eQV_zz/h, where V_zz is the largest principal value in size of the electric field gradient at the nucleus, with the atoms at rest and no spin. η is that tensor's asymmetry, from 0 to 1, and near 1 the sign of C_Q means little. Q is 2.85783 for ²H, −25.58 for ¹⁷O, 772 for ¹¹⁵In, 107 for ⁷¹Ga and 122 for ⁶⁷Zn, in mb (Pyykkö, Mol. Phys. 116, 1328, 2018), the last good to 8%. The cores are frozen, so their polarisation is left out. The atoms described are any H, any hydroxyl's O, the nearest metal to any H on metal and, where electrons are trapped, the nearby metal or pair of metals whose spheres gain most s electrons in r²SCAN. Beside an H, those must also match the metals that hold the electrons in our DFT code. If that leaves no O or no metal, the most changed one is added, which is that within 4 Å whose 1s level the defect moves most, up or down. In, Ga and Zn count as bonded to O within 2.65, 2.35 and 2.5 Å, and to H within 2.45, 2.2 and 2.25, and H to O within 1.3.", "film's_making": "The film is modelled by 7 cubic, periodic and stoichiometric cells of 162 atoms, with no surface and no hydrogen of their own. A learned potential cooled each from a melt, at 10 K/ps from 1,900 to 700 K, at no pressure. 1 more of this film's cells was dropped for beginning to crystallise. r²SCAN relaxed the cells to zero pressure, though a cube keeps a shear stress of about 1 GPa, and aged them: it put a vacancy (neutral, and +2) or a proton at each O, or a hydride beside each metal atom, relaxed, undid that and relaxed again, and kept any form that was over 0.04 eV lower with no O–O or metal–metal bond. A wider search can still find lower ones. A sputtered or ALD film isn't made so, and its structure may differ.", "known_errors": "Against PySCF's r²SCAN with all electrons in 11 small molecules, the gradients at In, Ga and Zn were on average 10 to 12% too small with the usual potentials, and 2 to 4% with semicore ones, which free the next s and p shells. With either they were about 4% too small at O, and 3% too large at H. In four cells of amorphous InGaZnO₄, semicore potentials raised In's by 10%, Ga's by 9% and Zn's by 4%. No value here is corrected for that. In five defects' cells with the usual potentials, a cutoff of 600 eV or four k-points moved an element's in r²SCAN by under 1% on average. No larger cell was tried, and no second code has repeated a film.", "lab_check": "Against seven measured couplings of Zn, Ga and O in crystalline oxides and hydroxides, r²SCAN's median miss was 20%, which misses our bar of 15%, LAK's 20% and HSE06's 18%. r²SCAN's were 20 to 26% too small at three Ga, 43% at the one Zn, and up to 17% too large at three O. With semicore potentials, which we tried afterwards, its median miss was 18%. We found none at In or H, or in a film.", "series": "Quadrupole couplings: added H atoms in amorphous In–Ga–Zn oxide (In:Ga:Zn = 5:1:6)", "cell": {"name": "cell 7, site 121", "atoms_with_no_defect": "In30 Ga6 Zn36 O90", "side_Å": 12.73, "film's_density_g/cm³": 6.14}, "charge": "−1", "hydrogen_is": "a hydroxyl", "atoms_within_4_Å_of_the_defect_or_described_below,_by_their_numbers_in_this_cell,_xyz_in_Å": "H 162: 0.00 0.00 0.00; O 137: 0.48 0.33 -0.79; O 159: -1.08 -1.03 1.03; Zn 63: 2.11 1.36 -0.77; In 17: -0.03 -0.70 -2.58; Ga 34: -2.66 -0.83 0.05; Zn 66: 1.12 1.62 2.00; In 15: 0.07 -2.78 0.54; O 80: 0.16 -2.52 -1.62; O 157: -2.90 0.96 -0.21; O 79: -0.78 2.43 1.87; Zn 60: -0.77 -0.97 2.96; O 83: 1.57 2.77 0.47; O 132: 1.98 -2.04 1.63; Zn 64: -2.49 1.70 1.52; O 118: 0.73 0.29 3.33; O 114: -2.54 -1.69 -1.58; O 121: -0.73 2.96 -1.60; O 116: 3.63 0.38 -0.12; O 113: -1.62 0.59 -3.24; In 9: -0.26 3.77 0.32; In 1: -2.64 2.04 -2.00; Zn 44: 3.58 -1.46 0.73; In 7: 1.81 -0.23 -4.53", "about_this_form": ["In r²SCAN this form's highest filled level lies over the conduction edge or within 0.3 eV of it, so in a larger cell the band may take its electrons.", "Its H is bonded as at charge +1, and metals nearby trap the two further electrons. Except in Ga-rich films with no In, such forms nearly always lie over their site's form at +1 in HSE06, even with the Fermi level at the conduction edge."], "nuclei": [{"nucleus": "²H of atom 162", "is": "a hydroxyl's H", "neighbours_(and_how_many_O_each_metal_has)": "nearest O at 0.979 and 1.81 Å; its O has Zn at 1.94 Å (4 O), In at 2.13 Å (3 O)", "C_Q_MHz": {"r²SCAN": 0.248, "LAK": 0.247, "HSE06": 0.249}, "η": {"r²SCAN": 0.09, "LAK": 0.09, "HSE06": 0.09}}, {"nucleus": "¹⁷O of atom 137", "is": "a hydroxyl's O", "neighbours_(and_how_many_O_each_metal_has)": "Zn at 1.94 Å (4 O), In at 2.13 Å (3 O); H at 0.979 Å", "from_the_defect_Å": 0.98, "in_the_perfect_film": "Zn at 2.05 Å (4 O), In at 2.15 Å (5 O), In at 2.18 Å (5 O), Zn at 2.24 Å (5 O)", "moved_from_there_Å": 2.1, "in_the_perfect_film_in_r²SCAN": {"C_Q_MHz": 4.82, "η": 0.68}, "C_Q_MHz": {"r²SCAN": 6.86, "LAK": -6.68, "HSE06": 7.03}, "η": {"r²SCAN": 0.91, "LAK": 0.99, "HSE06": 0.89}}, {"nucleus": "¹¹⁵In of atom 7", "is": "a metal with a share of the trapped electrons", "neighbours": "O at 2.06, 2.17, 2.35 and 2.48 Å; nearest metal In at 2.73 Å", "from_the_defect_Å": 4.89, "in_the_perfect_film": "O at 2.03, 2.07, 2.15, 2.28 and 2.48 Å; nearest metal Zn at 2.97 Å", "moved_from_there_Å": 0.35, "s_electrons_gained_in_r²SCAN": 0.12, "in_the_perfect_film_in_r²SCAN": {"C_Q_MHz": 303, "η": 0.53}, "C_Q_MHz": {"r²SCAN": -383, "LAK": -393, "HSE06": -409}, "η": {"r²SCAN": 0.72, "LAK": 0.7, "HSE06": 0.7}}, {"nucleus": "¹¹⁵In of atom 17", "is": "a metal with a share of the trapped electrons", "neighbours": "O at 2.06, 2.13 and 2.15 Å; nearest metal In at 2.73 Å", "from_the_defect_Å": 2.67, "in_the_perfect_film": "O at 2.00, 2.08, 2.18, 2.22 and 2.39 Å; nearest metal In at 3.09 Å", "moved_from_there_Å": 0.44, "s_electrons_gained_in_r²SCAN": 0.09, "in_the_perfect_film_in_r²SCAN": {"C_Q_MHz": -395, "η": 0.96}, "C_Q_MHz": {"r²SCAN": 229, "LAK": 236, "HSE06": 241}, "η": {"r²SCAN": 0.96, "LAK": 0.92, "HSE06": 0.96}}], "other_atoms_within_4_Å": {"columns": "the atom (and its neighbours), its distance from the defect in Å, C_Q in MHz in the perfect film in r²SCAN, the same here in r²SCAN, LAK and HSE06, and η here in r²SCAN", "rows": ["O 159 (InGaZn) 1.81 4.41 3.83 3.62 3.98 0.48", "Zn 63 (4 O) 2.63 29.4 16.8 16.9 16.9 0.77", "Ga 34 (4 O) 2.79 -6.3 -5.7 -5.6 -6.0 0.80", "Zn 66 (4 O) 2.80 42.2 44.9 45.7 45.3 0.53", "In 15 (6 O) 2.83 220 204 203 216 0.86", "O 80 (In2Zn) 3.00 4.50 3.06 2.86 3.21 0.69", "O 157 (InGaZn) 3.06 4.19 4.24 3.87 4.48 0.64", "O 79 (InZn3) 3.16 3.18 3.11 2.94 3.26 0.92", "Zn 60 (4 O) 3.21 25.0 24.5 25.1 25.0 0.67", "O 83 (InZn3) 3.21 3.13 2.51 2.44 2.57 0.94", "O 132 (In2Zn2) 3.27 2.70 2.67 2.49 2.88 0.42", "Zn 64 (4 O) 3.37 20.6 20.6 21.0 21.2 0.72", "O 118 (Zn4) 3.42 -2.07 -1.96 -1.89 -2.01 0.22", "O 114 (In2Ga, was In3Ga) 3.43 2.73 4.26 3.93 4.52 0.57", "O 121 (In2Ga) 3.45 5.66 6.59 6.14 6.82 0.26", "O 116 (InZn3) 3.66 3.77 3.57 3.35 3.73 0.25", "O 113 (In3Zn) 3.67 3.93 2.82 2.77 2.87 0.68", "In 9 (5 O) 3.79 -274 -264 -261 -277 0.82", "In 1 (5 O) 3.89 169 177 174 188 0.75", "Zn 44 (5 O) 3.93 11.3 -10.7 -10.9 -11.1 0.57"]}, "run_times": ["r²SCAN ground state, with core levels and field gradients, in VASP, 2 runs (162 to 163 atoms): 460 to 623 s each on 16 vCPUs (AMD EPYC, Intel Xeon).", "LAK ground state, with core levels and field gradients, in VASP (163 atoms): 526 s on 16 vCPUs (Intel Xeon).", "HSE06 ground state, with core levels and field gradients, in VASP (163 atoms): 3,253 s on 16 vCPUs (Intel Xeon)."]}